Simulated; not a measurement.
{"title": "Infrared bands before and after a step. H* + H* → H₂(g), with both atoms from the first of two neighbouring top atoms that aren't dimerised (GeH–H and GeH–H) on H-covered Ge(001)-2×1", "sort": "recombinative desorption", "process": "epitaxy on Ge from the vapour, or its doping, pretreatment or contamination", "equation": "H* + H* → H₂(g)", "surface": "H-covered Ge(001)-2×1: rows of dimers, of which one in eight is opened into two units like those of the dihydride. Each dangling bond bears H. The site is two neighbouring top atoms that aren't dimerised (Ge and Ge), which each bear H. Each also has an outer H. In this step both atoms leave the first. A later move of H from the second, which would give a monohydride dimer, wasn't sought. In the equation, * marks a group on the surface.", "series": [{"series": "recombinative desorption, as the site changes (reaction: H* + H* → H₂(g); crystal: Ge; face: (001)-2×1; cover of the other sites: H)", "what_changes": "the site", "here": "with both atoms from the first of two neighbouring top atoms that aren't dimerised (GeH–H and GeH–H)"}, {"series": "recombinative desorption, as the crystal changes (reaction: H* + H* → H₂(g); face: (001)-2×1; cover of the other sites: H; site: two neighbouring top atoms that aren't dimerised, of which only the first reacts)", "what_changes": "the crystal", "here": "Ge, with both atoms from the first of two neighbouring top atoms that aren't dimerised (GeH–H and GeH–H)"}, {"series": "recombinative desorption, as the reaction changes (crystal: Ge; face: (001)-2×1; cover of the other sites: H; site: two neighbouring top atoms that aren't dimerised, of which only the first reacts)", "what_changes": "the reaction", "here": "H* + H* → H₂(g), with both atoms from the first of two neighbouring top atoms that aren't dimerised (GeH–H and GeH–H)"}, {"series": "recombinative desorption, as the site's atoms change (reaction: H* + H* → H₂(g); crystal: Ge; face: (001)-2×1; cover of the other sites: H; site: two neighbouring top atoms that aren't dimerised, of which only the first reacts)", "what_changes": "the site's atoms", "here": "with both atoms from the first of two neighbouring top atoms that aren't dimerised (GeH–H and GeH–H)"}, {"series": "recombinative desorption, as the strain changes (reaction: H* + H* → H₂(g); crystal: Ge; face: (001)-2×1; cover of the other sites: H; with both atoms from the first of two neighbouring top atoms that aren't dimerised (GeH–H and GeH–H))", "what_changes": "the strain", "here": "none"}, {"series": "recombinative desorption, as the top layers change (reaction: H* + H* → H₂(g); crystal: Ge; face: (001)-2×1; cover of the other sites: H; site: two neighbouring top atoms that aren't dimerised, of which only the first reacts)", "what_changes": "the top layers", "here": "the crystal's own, with both atoms from the first of two neighbouring top atoms that aren't dimerised (GeH–H and GeH–H)"}], "method": {"structures": "The slab has 7 atomic layers, and was built at the bulk's r²SCAN+rVV10 lattice constants. Its lowest two layers are held, as is the underside's ending of H. The top's reconstruction and cover were chosen, and weren't tested against others. A learned potential (or in a few steps a rule) proposed the step's product, and r²SCAN+rVV10 in our DFT code relaxed it and the surface before the step. Lower forms may exist. The periodic cell is 16.00 by 16.00 Å at 90°, with about 10 Å of vacuum along z. For this record each method relaxed all but the 64 held atoms again, in that same cell, by our quasi-Newton optimiser on VASP's forces, to 0.015 eV/Å unless a doubt says otherwise.", "dft": "Plane-wave PAW DFT in VASP 6.6.1, with a cutoff of 520 eV, the single k-point (0.25, 0.25), Gaussian smearing of 0.02 eV, a dipole correction, and no spin unless a note says so. The slab's Ge has no semicore shells, but for some or all of the atoms that move. A value is r²SCAN+rVV10's unless it names another method.", "vibrations": "Each method's force constants are from central differences of its forces, at ±0.03 Å, or ±0.015 Å for an H on C, N, O, F or another H. Only the atoms whose positions are listed move: the added and the reacting groups, some other groups whose bond to H the step stretches, shortens or turns, and some of the atoms that hold them. The others are held in place, and atoms that a translation of the slab relates share their constants.", "bands": "A band gathers nearby modes with one assignment, and gives their summed intensity and their mean wavenumber, weighted by the intensities of r²SCAN+rVV10's modes. Another method's modes, and those with every moving H replaced by D, are matched by overlap, and left out where that is poor. Modes under 300 cm⁻¹ aren't given, nor the slab's own, nor most that are dark because like groups move out of phase. A band's coupling is the kinetic energy that the held neighbours would have as free masses, as a share of its own. It's stated from 4%, where the band is less sure, and the band is left out from 8%, or from 30% for a ligand's own motion. Some that are given still lie among the slab's own phonons, and would mix with them.", "assignments": "Our code makes the assignments, by each bond's share of the potential energy and the bends' kinetic energies. Shares are rough for bends, and for bonds in a ring or a bridge, so a name with a share under half is unsure too. “On” lists a group's bonded neighbours, and a dash says nothing of a bond's order. Symmetric and antisymmetric compare a bridge's bonds to like atoms, and otherwise the like bonds of the atom that is named first. A force constant is the Cartesian one between the bond's two atoms, along the bond, and not a valence one.", "intensities": "An intensity is the usual double-harmonic one, per mole of cells, for only the named directions of the field. The normal one is from the slope of the whole cell's dipole, so it includes the slab's screening, and is that for a field in the vacuum. That slope is found from the forces in fields of ±0.1 V/Å. The in-plane one sums both directions, from PBEsol's Born charges by perturbation theory, with no dipole correction. These are rough on so few k-points, and what their sum misses zero by is taken off the slab's own heavy atoms. ", "anharmonicity": "“With anharmonicity” is an estimate for stretches of H, which takes each bond as a Morse oscillator whose exponent is from DFT's forces at ±0.06 Å, with one exponent for all of a carbon's H. It's rough for hydrogen-bonded groups."}, "known_errors": ["Against 31 measured bands of groups on semiconductors, r²SCAN+rVV10's wavenumbers (with anharmonicity for stretches of H, and otherwise harmonic) are a median 0.6% off, or 12 cm⁻¹, with 12 too high. 30 are within 6%, and the worst is 7% off. Of 23 differences of 20 cm⁻¹ or more between like bands, 23 have the right sign, and their median error is 30%. That passed our marks, which were a median of 2.5%, nine in ten within 6%, four signs in five, and differences to 50%.", "Intensities weren't checked on surfaces. In 21 measured bands of 8 small gases, r²SCAN+rVV10's are a median 18% off, and lie between 0.7 and 1.6 times the measured ones, which are themselves unsure by 10 to 20%.", "On 10 structures, letting one more shell of atoms move moved the bands above 1200 cm⁻¹ by a median of under 0.1% (at most 0.9%), and moved or split the lower ones by a median 0.7% (at most 7.4%). The former's intensities of over 10 km/mol changed by a median of under 1% (at most 87%).", "On 10 structures, a cutoff of 800 eV with finer grids (or on a metal a finer k-mesh and semicore shells) moved the bands above 1200 cm⁻¹ by a median 0.4% (at most 0.9%), and moved or split the lower ones by a median 0.2% (at most 2.1%). The former's intensities of over 10 km/mol changed by a median 3% (at most 25%).", "Wavenumbers are unscaled, and are for this one structure at rest, with its periodic images moving in phase. Overtones, Fermi resonances, line widths, temperature, other conformers and sites, and coupling to groups that are held are all left out."], "before_the_step": {"moving_atoms": "Ge₂H₄", "modes_given": "11 of 18", "bands": [{"assignment": "antisymmetric Ge–H stretch of GeH₂ on two Ge", "at": "Ge11 Ge12", "modes": 2, "harmonic_per_cm": {"r²SCAN+rVV10": 2097, "rev-vdW-DF2": 2012, "PBEsol": 2032}, "range_per_cm": [2097, 2111], "by_field_per_cm": {"normal": 2111, "in_plane": 2097}, "with_anharmonicity_per_cm": 2017, "harmonic_with_D_per_cm": 1495, "bond_Å": {"r²SCAN+rVV10": 1.535, "rev-vdW-DF2": 1.549, "PBEsol": 1.544}, "force_constant_eV_per_Å2": 15.4}, {"assignment": "symmetric Ge–H stretch of GeH₂ on two Ge", "at": "Ge11 Ge12", "modes": 2, "harmonic_per_cm": {"r²SCAN+rVV10": 2068, "rev-vdW-DF2": 1982, "PBEsol": 1994}, "with_anharmonicity_per_cm": 1989, "harmonic_with_D_per_cm": 1470, "bond_Å": {"r²SCAN+rVV10": 1.54, "rev-vdW-DF2": 1.554, "PBEsol": 1.549}, "force_constant_eV_per_Å2": 14.9}, {"assignment": "scissor of GeH₂ on two Ge", "at": "Ge11 Ge12", "modes": 2, "harmonic_per_cm": {"r²SCAN+rVV10": 841, "rev-vdW-DF2": 807, "PBEsol": 794}, "range_per_cm": [834, 849], "by_field_per_cm": {"normal": 849, "in_plane": 834}, "harmonic_with_D_per_cm": 599}, {"assignment": "wag of GeH₂ on two Ge", "at": "Ge11 Ge12", "share_percent": 76, "mixed_with": "twist of GeH₂ on two Ge (24%)", "modes": 2, "harmonic_per_cm": {"r²SCAN+rVV10": 584, "rev-vdW-DF2": 549, "PBEsol": 560}, "range_per_cm": [575, 584], "harmonic_with_D_per_cm": 419, "normal_intensity_km_per_mol": {"r²SCAN+rVV10": 0.0, "rev-vdW-DF2": 0.0, "PBEsol": 0.0}}, {"assignment": "twist of GeH₂ on two Ge", "at": "Ge11 Ge12", "share_percent": 75, "mixed_with": "wag of GeH₂ on two Ge (25%)", "modes": 2, "harmonic_per_cm": {"r²SCAN+rVV10": 561, "rev-vdW-DF2": 533, "PBEsol": 544}, "range_per_cm": [556, 561], "harmonic_with_D_per_cm": 398, "normal_intensity_km_per_mol": {"r²SCAN+rVV10": 0.0, "rev-vdW-DF2": 0.0, "PBEsol": 0.0}}, {"assignment": "rock of GeH₂ on two Ge", "at": "Ge11 Ge12", "modes": 1, "harmonic_per_cm": {"r²SCAN+rVV10": 324, "rev-vdW-DF2": 309, "PBEsol": 310}, "harmonic_with_D_per_cm": 240, "normal_intensity_km_per_mol": {"r²SCAN+rVV10": 0.0, "rev-vdW-DF2": 0.0, "PBEsol": 0.0}}], "agreement": "rev-vdW-DF2's wavenumbers lie a mean 4.6% below r²SCAN+rVV10's, and it agrees on the order of 2 of 2 pairs of bands 20 to 200 cm⁻¹ apart. PBEsol's wavenumbers lie a mean 4.0% below r²SCAN+rVV10's, and it agrees on the order of 2 of 2 pairs of bands 20 to 200 cm⁻¹ apart.", "positions_Å": "Ge11 7.87 8.00 14.22; Ge12 12.13 8.00 14.22; H145 6.45 8.00 14.81; H146 13.55 8.00 14.81; H161 8.86 8.00 15.39; H162 11.15 8.00 15.39"}, "after_the_step": {"moving_atoms": "GeH₂", "modes_given": "6 of 9", "bands": [{"assignment": "Ge–H stretch of GeH on two Ge", "at": "Ge12", "modes": 1, "harmonic_per_cm": {"r²SCAN+rVV10": 2061, "rev-vdW-DF2": 1964, "PBEsol": 1994}, "with_anharmonicity_per_cm": 1981, "harmonic_with_D_per_cm": 1467, "bond_Å": {"r²SCAN+rVV10": 1.542, "rev-vdW-DF2": 1.558, "PBEsol": 1.552}, "force_constant_eV_per_Å2": 15.1}, {"assignment": "antisymmetric stretch of H on two Ge", "at": "H162", "modes": 1, "harmonic_per_cm": {"r²SCAN+rVV10": 1579, "rev-vdW-DF2": 1485, "PBEsol": 1547}, "harmonic_with_D_per_cm": 1120, "normal_intensity_km_per_mol": {"r²SCAN+rVV10": 0.0, "rev-vdW-DF2": 0.0, "PBEsol": 0.0}}, {"assignment": "bend of H on two Ge", "at": "H162", "share_percent": 58, "mixed_with": "bend of GeH on two Ge (42%)", "modes": 1, "harmonic_per_cm": {"r²SCAN+rVV10": 737, "rev-vdW-DF2": 700, "PBEsol": 687}, "harmonic_with_D_per_cm": 527, "in_plane_intensity_km_per_mol": {"PBEsol": 0.2}}, {"assignment": "bend of GeH on two Ge", "at": "Ge12", "modes": 1, "harmonic_per_cm": {"r²SCAN+rVV10": 566, "rev-vdW-DF2": 533, "PBEsol": 542}, "harmonic_with_D_per_cm": 407, "normal_intensity_km_per_mol": {"r²SCAN+rVV10": 0.0, "rev-vdW-DF2": 0.0, "PBEsol": 0.0}}, {"assignment": "bend of H on two Ge", "at": "H162", "mixed_with": "bend of GeH on two Ge (15%)", "modes": 1, "harmonic_per_cm": {"r²SCAN+rVV10": 535, "rev-vdW-DF2": 501, "PBEsol": 480}, "harmonic_with_D_per_cm": 378, "normal_intensity_km_per_mol": {"r²SCAN+rVV10": 0.0, "rev-vdW-DF2": 0.0, "PBEsol": 0.0}}, {"assignment": "bend of GeH on two Ge", "at": "Ge12", "share_percent": 59, "mixed_with": "bend of H on two Ge (41%)", "modes": 1, "harmonic_per_cm": {"r²SCAN+rVV10": 361, "rev-vdW-DF2": 335, "PBEsol": 347}, "harmonic_with_D_per_cm": 257, "normal_intensity_km_per_mol": {"r²SCAN+rVV10": 0.0, "rev-vdW-DF2": 0.1, "PBEsol": 0.1}}], "agreement": "rev-vdW-DF2's wavenumbers lie a mean 5.8% below r²SCAN+rVV10's, and it agrees on the order of 3 of 3 pairs of bands 20 to 200 cm⁻¹ apart. PBEsol's wavenumbers lie a mean 5.1% below r²SCAN+rVV10's, and it agrees on the order of 3 of 3 pairs of bands 20 to 200 cm⁻¹ apart.", "positions_Å": "Ge12 11.65 8.00 14.09; H146 12.27 8.00 15.50; H162 10.05 8.00 14.54"}, "difference_spectrum": {"about": "r²SCAN+rVV10's harmonic spectrum of the moving groups alone, after the step less before, for a field along the normal, with Gaussian lines 20 cm⁻¹ wide at half height. These are its largest peaks above 950 cm⁻¹ that come from the bands given, each as the km/mol of one line of the same height. A band that only shifts makes a loss beside a gain, though one of the two can be too low or too weak to be listed. Gases aren't included. Nor are any groups that were held, whose intensities can change by as much or more, as an adsorbate screens or turns them.", "peaks": [{"per_cm": 2111, "mostly": "antisymmetric Ge–H stretch of GeH₂ on two Ge"}, {"per_cm": 2073, "mostly": "symmetric Ge–H stretch of GeH₂ on two Ge"}, {"per_cm": 2056, "mostly": "Ge–H stretch of GeH on two Ge"}], "held_groups": "By PBEsol's forces in fields of ±0.1 V/Å, and with each bond as a local mode, the held bonds' stretches' summed normal intensity goes from 336 to 332 km/mol for 14 Ge–H."}, "run_times": ["r²SCAN+rVV10 relaxation in VASP, after a rough warm-up in PBEsol, 2 runs (160 to 162 atoms): 1,030 to 1,905 s each on 32 vCPUs (AMD EPYC, Intel Xeon).", "r²SCAN+rVV10 force constants and dipole derivatives by finite differences in VASP, after a rough warm-up in PBEsol, 3 runs (160 to 162 atoms): 8,381 to 11,655 s each on 32 vCPUs (AMD EPYC, Intel Xeon).", "r²SCAN+rVV10 forces in two fields along the normal in VASP, after a rough warm-up in PBEsol, 2 runs (160 to 162 atoms): 1,085 to 1,716 s each on 32 vCPUs (AMD EPYC).", "rev-vdW-DF2 relaxation in VASP, after a rough warm-up in PBEsol, 2 runs (160 to 162 atoms): 1,760 to 2,594 s each on 16 vCPUs (AMD EPYC).", "rev-vdW-DF2 force constants and dipole derivatives by finite differences in VASP, after a rough warm-up in PBEsol, 2 runs (160 to 162 atoms): 7,248 to 16,878 s each on 16 vCPUs (AMD EPYC).", "rev-vdW-DF2 forces in two fields along the normal in VASP, after a rough warm-up in PBEsol, 2 runs (160 to 162 atoms): 1,332 to 2,035 s each on 16 vCPUs (AMD EPYC, Intel Xeon).", "PBEsol relaxation in VASP, after a rough warm-up in PBEsol, 2 runs (160 to 162 atoms): 772 to 1,114 s each on 16 vCPUs (AMD EPYC).", "PBEsol force constants and dipole derivatives by finite differences in VASP, after a rough warm-up in PBEsol, 2 runs (160 to 162 atoms): 3,740 to 10,132 s each on 16 vCPUs (AMD EPYC, Intel Xeon).", "PBEsol Born charges by perturbation theory in VASP, after a rough warm-up in PBEsol, 2 runs (160 to 162 atoms): 4,603 to 6,449 s each on 16 vCPUs (AMD EPYC).", "PBEsol forces in two fields along the normal in VASP, after a rough warm-up in PBEsol, 2 runs (160 to 162 atoms): 730 to 859 s each on 16 vCPUs (AMD EPYC)."]}